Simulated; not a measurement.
{"material": "amorphous Al₉₃Ti₇ oxide", "family": "amorphous high-κ oxides", "design": {"base": "Al", "second": "Ti", "second_percent": 7, "third": null, "third_percent": 0, "fourth": null, "fourth_percent": 0, "nitrogen": 0}, "nominal_atomic_percent": {"Al": 36.69, "O": 60.55, "Ti": 2.76}, "method": "One cell of this glass, which learned potentials quenched from the melt and DFT then relaxed. One cell's values scatter about the glass's. Springs kept the hot anions from pairing. So fast a quench leaves more disorder than a real glass has, and the composition may really crystallise or unmix. VASP then calculated the cells in r²SCAN+rVV10 at one k-point, without spin. A cell counts as relaxed if no force is over 0.15 eV/Å. A learned potential proposes how the ions follow a strain or a field, and directions in which it slides are pinned. That can leave one cell's modulus a fifth too high. The moduli are Voigt's averages, an upper bound. Neighbours are counted within 1.32 times the cation's usual distance to its three nearest anions, and their means are over the cations. The mean bond length averages each kind of bond's median. The formation energy is from the elements' crystals and molecules, whose runs had their own cutoff and k-meshes, with no correction. The electrons' responses are plain r²SCAN's. The spectrum is of independent electrons on a finer mesh, with the empty bands raised by HSE06's shift. Tauc's line is fitted where α is 30,000 to 100,000 per cm, and no gap is given where it ends well below the cells' lowest transitions. The index is at 633 nm, from ε∞ in a finite field, with that spectrum's dispersion.", "check_against_measurements": {"summary": "Against measurements on dense films and bulk glasses of oxides and oxynitrides, this method's mean error, and its root-mean-square error in a change, were: density 1% low and 5% (45 cases); Young's modulus 18% low and 21% (29 cases); index 1% high and 3% (34 cases); dielectric constant κ 3% low and 37% (76 cases); Tauc gap 13% low and 23% (31 cases, and 1 with no value). Over amorphous materials of all sorts, they were 1% high and 2% for 50 bond lengths, and 1% high and 13% for 53 coordination numbers. No formation energy or thermal conductivity was compared.", "properties": {"density": {"bar": "met", "least_change_taken_as_resolved": "12%"}, "Young's modulus": {"bar": "missed, with an error in a change of 21% (23% among films), against a bar of 11% and 64% for predicting no change", "least_change_taken_as_resolved": "26%"}, "refractive index": {"bar": "missed, with an error in a change of 4.1% among films, against a bar of 3.5% and 19% for predicting no change", "least_change_taken_as_resolved": "7%"}, "dielectric constant κ": {"bar": "missed, with an error in a change of 37% (45% among films), against a bar of 15% and 90% for predicting no change", "least_change_taken_as_resolved": "57%"}, "Tauc gap": {"bar": "missed, with an error in a change of 23%, against a bar of 9% and 39% for predicting no change", "least_change_taken_as_resolved": "26%"}, "mean bond length": {"bar": "missed, with an error in a change of 2.7% among films, against a bar of 2% and 22% for predicting no change", "least_change_taken_as_resolved": "4%"}, "mean coordination number": {"bar": "missed, with an error in a change of 13% (15% among films), against a bar of 10% and 69% for predicting no change", "least_change_taken_as_resolved": "17%"}}}, "atoms_in_the_cell": {"Al": 36, "O": 60, "Ti": 3}, "density_g_per_cm3": 3.386, "youngs_modulus_gpa": 161.057, "mean_coordination": 4.821, "mean_bond_length_angstrom": 1.828, "formation_energy_ev_per_atom": -3.245, "static_dielectric_constant": 10.478, "refractive_index": 1.762, "tauc_gap_ev": 4.012, "bulk_modulus_gpa": 138.045, "shear_modulus_gpa": 61.682, "electronic_dielectric_constant": 3.044, "hse06_gap_between_levels_at_gamma_ev": 4.512, "failures": [], "structure_from_the_learned_potential": {"cubic_cell_side_angstrom": 10.07, "positions_angstrom": {"Al": [[7.867, 9.931, 9.083], [8.912, 1.62, 6.564], [7.668, 5.36, 2.629], [2.508, 8.036, 3.184], [5.417, 4.33, 3.823], [3.733, 2.082, 5.035], [10.033, 6.608, 1.997], [0.65, 9.3, 5.412], [1.265, 0.837, 8.326], [6.916, 2.679, 1.712], [3.483, 3.302, 7.943], [4.279, 0.655, 7.621], [4.775, 6.504, 1.786], [5.598, 8.992, 3.38], [9.308, 1.12, 3.338], [3.707, 9.974, 1.347], [1.693, 6.026, 7.84], [4.506, 2.794, 0.738], [5.693, 7.019, 5.968], [0.117, 3.411, 8.632], [2.575, 8.387, 9.004], [1.512, 2.164, 1.113], [7.61, 4.675, 5.7], [2.246, 5.102, 0.269], [7.871, 5.236, 9.87], [3.652, 8.847, 5.795], [0.529, 9.574, 1.086], [5.496, 8.305, 9.167], [8.563, 8.054, 4.2], [7.06, 2.229, 4.702], [6.877, 9.37, 6.438], [4.866, 5.721, 8.771], [3.407, 5.301, 5.778], [8.033, 8.402, 1.262], [0.33, 5.968, 4.933], [2.268, 4.897, 2.946]], "O": [[0.644, 7.408, 7.954], [5.126, 2.374, 7.791], [1.364, 9.57, 9.525], [0.232, 2.757, 7.022], [2.859, 1.588, 8.213], [2.171, 1.936, 4.189], [5.314, 6.733, 0.152], [1.451, 6.591, 3.3], [3.965, 4.97, 7.43], [7.636, 1.641, 2.97], [7.489, 0.731, 5.637], [5.457, 8.831, 5.194], [3.774, 3.984, 9.705], [9.065, 5.505, 6.141], [7.542, 3.07, 6.419], [6.177, 2.152, 0.151], [0.702, 2.046, 9.585], [3.918, 7.026, 5.629], [8.586, 3.855, 8.991], [5.975, 5.337, 5.545], [6.797, 8.924, 0.066], [3.653, 4.724, 4.094], [3.208, 1.573, 0.958], [4.279, 7.848, 2.858], [2.243, 8.949, 4.695], [1.701, 5.694, 6.118], [8.146, 6.532, 1.185], [5.336, 2.681, 4.66], [7.848, 4.132, 1.363], [9.753, 8.311, 2.042], [0.408, 0.312, 6.795], [0.732, 5.93, 0.665], [5.973, 5.802, 2.852], [1.502, 4.482, 8.683], [3.146, 9.072, 7.484], [8.231, 8.983, 7.626], [7.264, 8.52, 2.952], [3.263, 5.704, 1.652], [4.954, 0.247, 2.507], [5.313, 3.356, 2.197], [1.809, 3.774, 1.607], [8.96, 9.773, 0.366], [2.883, 6.615, 9.076], [3.994, 0.604, 5.868], [9.464, 9.666, 4.191], [9.992, 7.688, 5.4], [2.187, 9.141, 1.858], [7.461, 7.706, 5.688], [2.893, 3.251, 6.161], [0.422, 1.112, 2.025], [4.022, 9.07, 9.904], [8.086, 1.413, 8.252], [5.534, 7.146, 7.772], [8.221, 6.463, 8.622], [5.783, 9.746, 7.874], [9.514, 2.114, 4.792], [7.411, 4.041, 4.002], [0.885, 4.381, 4.122], [6.311, 4.625, 8.982], [8.979, 6.271, 3.535]], "Ti": [[1.121, 2.949, 5.228], [8.99, 7.252, 7.302], [6.81, 2.886, 8.434]]}}, "structure_relaxed_by_dft": {"cubic_cell_side_angstrom": 10.058, "positions_angstrom": {"Al": [[7.859, 9.933, 9.082], [8.913, 1.615, 6.558], [7.654, 5.351, 2.627], [2.501, 8.025, 3.176], [5.406, 4.31, 3.799], [3.732, 2.077, 5.023], [10.001, 6.587, 1.977], [0.648, 9.294, 5.398], [1.259, 0.831, 8.319], [6.915, 2.655, 1.691], [3.444, 3.315, 7.944], [4.276, 0.669, 7.618], [4.765, 6.509, 1.794], [5.595, 8.993, 3.393], [9.308, 1.123, 3.335], [3.713, 9.96, 1.349], [1.786, 5.975, 7.797], [4.508, 2.789, 0.727], [5.668, 7.015, 5.972], [0.129, 3.409, 8.637], [2.551, 8.367, 8.993], [1.527, 2.157, 1.116], [7.576, 4.681, 5.702], [2.255, 5.105, 0.272], [7.873, 5.231, 9.866], [3.637, 8.846, 5.79], [0.524, 9.575, 1.086], [5.486, 8.289, 9.16], [8.544, 8.045, 4.209], [7.064, 2.229, 4.694], [6.876, 9.361, 6.445], [4.846, 5.705, 8.788], [3.42, 5.286, 5.744], [8.026, 8.404, 1.266], [0.316, 5.958, 4.907], [2.251, 4.896, 2.933]], "O": [[0.702, 7.351, 7.922], [5.106, 2.403, 7.776], [1.333, 9.545, 9.507], [0.236, 2.763, 7.02], [2.848, 1.591, 8.205], [2.163, 1.955, 4.181], [5.312, 6.721, 0.162], [1.435, 6.586, 3.303], [3.874, 5.02, 7.441], [7.64, 1.647, 2.967], [7.484, 0.736, 5.637], [5.451, 8.817, 5.201], [3.809, 4.017, 9.702], [9.041, 5.502, 6.126], [7.525, 3.074, 6.417], [6.17, 2.145, 0.135], [0.702, 2.039, 9.586], [3.89, 7.024, 5.622], [8.582, 3.845, 8.988], [5.925, 5.323, 5.546], [6.803, 8.893, 0.052], [3.641, 4.701, 4.068], [3.217, 1.564, 0.937], [4.277, 7.853, 2.865], [2.236, 8.946, 4.682], [1.689, 5.629, 6.071], [8.127, 6.524, 1.191], [5.335, 2.671, 4.649], [7.835, 4.119, 1.362], [9.751, 8.291, 2.006], [0.406, 0.317, 6.781], [0.686, 5.836, 0.67], [5.959, 5.788, 2.849], [1.552, 4.438, 8.665], [3.136, 9.062, 7.482], [8.244, 8.974, 7.628], [7.255, 8.508, 2.957], [3.235, 5.744, 1.659], [4.952, 0.26, 2.517], [5.317, 3.346, 2.183], [1.862, 3.758, 1.601], [8.929, 9.815, 0.401], [2.873, 6.603, 9.117], [3.989, 0.607, 5.866], [9.452, 9.652, 4.177], [9.985, 7.679, 5.396], [2.186, 9.135, 1.852], [7.449, 7.692, 5.696], [2.911, 3.248, 6.149], [0.442, 1.116, 2.036], [4.011, 9.056, 9.896], [8.087, 1.416, 8.233], [5.516, 7.131, 7.771], [8.246, 6.457, 8.629], [5.779, 9.744, 7.873], [9.499, 2.122, 4.793], [7.396, 4.044, 4.004], [0.845, 4.365, 4.069], [6.318, 4.635, 8.944], [8.961, 6.272, 3.532]], "Ti": [[1.118, 2.975, 5.224], [9.015, 7.239, 7.304], [6.81, 2.895, 8.399]]}}, "run_times": ["melt and quench on the learned potential PET-MAD-S 1.6 (with VASP's single points, to correct its pressure), 6 runs (99 to 101 atoms): 6,086 to 7,082 s each on 4 vCPUs (AMD EPYC, Intel Xeon).", "r²SCAN+rVV10 relaxation in VASP, 6 runs (99 to 101 atoms): 290 to 433 s each on 16 vCPUs (AMD EPYC, Intel Xeon).", "r²SCAN response to a field in VASP, 4 runs (99 to 101 atoms): 548 to 1,155 s each on 16 vCPUs (AMD EPYC, Intel Xeon).", "r²SCAN+rVV10 force constants in VASP, 4 runs (99 to 101 atoms): 338 to 1,841 s each on 16 vCPUs (AMD EPYC, Intel Xeon).", "r²SCAN+rVV10 elastic constants in VASP, 6 runs (99 to 101 atoms): 629 to 1,058 s each on 16 vCPUs (AMD EPYC, Intel Xeon).", "HSE06 levels in VASP, 4 runs (99 to 101 atoms): 88 to 131 s each on 16 vCPUs (AMD EPYC, Intel Xeon).", "r²SCAN optical spectrum in VASP, 4 runs (99 to 101 atoms): 321 to 488 s each on 16 vCPUs (AMD EPYC, Intel Xeon)."]}